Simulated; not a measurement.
{"formula": "Cu2U3S7", "space_group": "P6_3", "property": "Bader charges", "method": {"name": "r²SCAN, with Bader's analysis of the density", "program": "our DFT code", "known_error": "In our tests on over 100 crystals, our DFT code's and VASP's mean charges of an element differed by 0.01 e in the median, and by about 0.3 e at most, in perchlorates, where our DFT code's match a calculation with all the electrons."}, "notes": ["Sites are numbered by element in the order of the structure's list, and are given only where an element's atoms differ by 0.05 e or more.", "A Bader charge is not an oxidation state: in a salt it's usually smaller, and in an alloy it also counts how the atoms share the space.", "Our own script averages the atoms' charges, and gives any maximum of the density on a bond between two like atoms of a non-metal or metalloid to those atoms.", "The values leave out spin–orbit coupling.", "The remaining notes are on the crystal's structure and ground state.", "A partly filled 5f shell has several states in r²SCAN, and a calculation can end in one that is up to 0.1 eV per atom above the lowest, with another gap and another ranking of the magnetic orders.", "The ground state's moments on uranium are the spins alone, without the orbital moments that spin–orbit coupling brings. The real moments on uranium, and their order, may be quite different, or they may vanish.", "r²SCAN puts the filled 5f levels of uranium too high and the empty ones too low, so the real gap may be much wider than r²SCAN's.", "r²SCAN can choose the wrong magnetic order, or give one to a crystal that really has none."], "values": {"mean_charges_e": {"Cu": 0.48, "U": 2.1, "S": -1.04}, "charges_of_unlike_sites_e": {"Cu1": 0.41, "Cu2": 0.54, "S1": -1.05, "S2": -0.99, "S3": -1.07}, "mean_basin_volumes_Å3": {"Cu": 12.1, "U": 19.1, "S": 22.3}}, "structure": {"cell": {"a": 9.772, "c": 5.745}, "sites": [["Cu", "2a", 0, 0, 0], ["Cu", "2b", "1/3", "2/3", 0.1509], ["U", "6c", 0.1506, 0.3803, 0.5374], ["S", "2b", "1/3", "2/3", 0.7573], ["S", "6c", 0.0852, 0.5695, 0.2888], ["S", "6c", 0.1067, 0.258, 0.0164]], "relaxed_in": "r²SCAN", "starting_structure": "a calculated one from the Materials Project"}, "ground_state": {"method": "r²SCAN", "program": "our DFT code", "energy_above_hull_meV_per_atom": 0, "magnetic_order": "ferromagnetic"}, "run_times": {"this_property": ["Our DFT code, r²SCAN single point with Bader charges (24 atoms, 128 k-points, spin-polarised): 3.9 min on 16 vCPUs (AMD EPYC)."]}}